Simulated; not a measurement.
{"formula": "NiPd5", "space_group": "P4/mmm", "property": "optical response and colour of a metal", "method": {"name": "r²SCAN", "program": "dft", "known_error": "In our tests on 21 metals, its reflectance near 633 nm missed the measured one by 4 percentage points in the median, but by 19 to 28 in copper, TiN and AuAl₂, and in an earlier test by 38 in VN."}, "notes": ["The spectrum is that of independent particles, without local fields or spin–orbit coupling. The free electrons' damping isn't calculated, but taken as 0.1 eV. The transitions between bands are smeared by 0.1 eV, and their lifetimes, which would smooth peaks and dips, are left out.", "A reflectance is a flat surface's at normal incidence, and the colour is that of its mirror reflection in daylight. They and ε are means over polarisations. The film is free-standing and has that mean ε, and the sunlight is AM1.5G. The sphere is far smaller than the wavelength, and a value for a range is a mean over photon energy.", "These are the figures of the magnetic order that is given, and can change much with that order. The plasma energy and colour can be far off if the moments are false.", "The lowest plasmon is taken as the first energy at which ε₁ rises through zero with an ε₂ under 2, or under 5 if that zero is sharp. The strongest peak of energy loss can lie far higher.", "The remaining notes are on the crystal's structure and ground state.", "r²SCAN can give a metal moments that are too large, or that the real one lacks, and can choose the wrong order."], "structure": {"cell": {"a": 2.748, "c": 11.352}, "sites": [["Ni", "1a", 0, 0, 0], ["Pd", "1d", 0.5, 0.5, 0.5], ["Pd", "2g", 0, 0, 0.3253], ["Pd", "2h", 0.5, 0.5, 0.1484]], "relaxed_in": "r²SCAN", "starting_structure": "a calculated one from the Alexandria database"}, "values": {"unscreened_plasma_energy_of_free_electrons_eV": 6.17, "least_unscreened_plasma_energy_over_polarisations_eV": 5.62, "polarisation_of_plasmon_and_onset": "across c", "lowest_plasmon_eV": 7.88, "interband_onset_eV": null, "reflectance_percent": {"450 nm": 66, "550 nm": 70, "633 nm": 73, "650 nm": 73}, "permittivity_at_633_nm": {"ε1": -17, "ε2": 19}, "interband_ε2": {"0.5 eV": 112, "0.75 eV": 53, "1 eV": 40, "1.25 eV": 32, "1.5 eV": 28, "2 eV": 18, "3 eV": 9.7, "5 eV": 5.1}, "plasmonic_quality_−ε1/ε2_at_633_nm": 0.89, "colour_CIELAB": {"L*": 87, "a*": 1, "b*": 4, "C*": 4}, "sunlight_absorbed_by_an_opaque_piece_percent": 25, "daylight_through_a_10_nm_film_percent": 23, "width_of_hyperbolic_range_eV": 0.0, "absorption_of_a_small_sphere_in_water_um2_per_um3": {"400 to 700 nm": 15, "700 to 1350 nm": 2.9}, "mean_interband_ε2_from_800_to_2500_nm": 46}, "ground_state": {"method": "r²SCAN", "program": "dft", "energy_above_hull_meV_per_atom": 2, "magnetic_order": "ferromagnetic"}, "notes_on_the_results": {"notes": ["The free electrons' plasma energy is 6.17 eV (6.4 across c and 5.6 along c). The plasmon is given for light polarised across c, where the crystal conducts best. With the transitions between bands, the lowest plasmon lies at 7.88 eV, where that polarisation's ε₁ rises through zero and ε₂, with the free electrons' part, is 1.6. By axis, the lowest plasmons are: 7.88 eV across c and 7.83 eV along c.", "For light polarised across c, the ε₂ of the transitions between bands is already over 1 at 0.3 eV, the lowest energy that is looked at, so no onset is given. A clear window, in which it stays under 1 just above the plasmon, is looked for only where the plasmon lies under 5 eV.", "At 633 nm, depending on the polarisation, it reflects 74% across c and 71% along c, a contrast of 2 points by the unrounded values.", "The absorption of a small sphere of it in water has no strong, clear peak between 0.5 and 5 eV, but rises to 101 μm² per μm³ by 5 eV. The sphere's plasmon needs ε₁ near −3.5 and a small ε₂."]}, "run_times": {"this_property": ["r²SCAN single point with independent-particle optics (6 atoms, 1,296 k-points, 57 empty bands, spin-polarised): 74 min on 4 vCPUs (AMD EPYC)."]}}